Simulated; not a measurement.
{"formula": "KBaI3", "space_group": "Cmcm", "property": "Bader charges", "method": {"name": "r²SCAN+rVV10, with Bader's analysis of the density", "program": "our DFT code", "known_error": "In our tests on over 100 crystals, our DFT code's and VASP's mean charges of an element differed by 0.01 e in the median, and by about 0.3 e at most, in perchlorates, where our DFT code's match a calculation with all the electrons."}, "notes": ["A Bader charge is not an oxidation state: in a salt it's usually smaller, and in an alloy it also counts how the atoms share the space.", "Our own script averages the atoms' charges, and gives any maximum of the density on a bond between two like atoms of a non-metal or metalloid to those atoms.", "The values leave out spin–orbit coupling.", "The remaining notes are on the crystal's structure and ground state.", "The gap of a halide in r²SCAN+rVV10 is typically 25 to 35% too narrow, by our tests.", "With spin–orbit coupling a gap in r²SCAN+rVV10 is usually too narrow, so it needn't be nearer the real one than the gap without."], "structure": {"cell": {"a": 4.861, "b": 15.57, "c": 12.283}, "sites": [["K", "4c", 0, 0.2468, 0.25], ["Ba", "4a", 0, 0, 0], ["I", "4c", 0, 0.9074, 0.25], ["I", "8f", 0, 0.3543, 0.5694]], "relaxed_in": "r²SCAN+rVV10", "starting_structure": "a guess, made by putting other elements into another crystal's structure, and relaxing or resizing it with learned potentials"}, "values": {"mean_charges_e": {"K": 0.85, "Ba": 1.5, "I": -0.78}, "mean_basin_volumes_Å3": {"K": 23.8, "Ba": 29.3, "I": 59.5}}, "ground_state": {"method": "r²SCAN+rVV10", "program": "our DFT code", "energy_above_hull_meV_per_atom": 53, "magnetic_order": "none"}, "notes_on_the_results": {"notes": ["The remaining notes are on the crystal's structure and ground state.", "Another structure of this formula, one from Alexandria in space group Pnma, lies 37 meV per atom below the crystal."]}, "run_times": {"this_property": ["Our DFT code, r²SCAN+rVV10 single point with Bader charges (10 atoms, 96 k-points): 48 s on 4 vCPUs (Intel Xeon)."]}}